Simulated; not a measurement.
{"formula": "MnSnF6", "space_group": "Fm-3m", "property": "effective masses", "method": {"name": "r²SCAN+U without spin–orbit coupling or phonons, as the bare bands' conductivity masses, averaged over each edge's carriers at 300 K", "program": "The DFT code and BoltzTraP2 26.3.1", "known_error": "We have no test on magnets, whose masses depend strongly on the functional and the U."}, "notes": ["The distance to the next band is the least at one k-point, among the states within 0.1 eV of the edge.", "The masses are averaged over magnetic domains.", "The moments are held in their order, which a real crystal may have lost at 300 K. Another order, even of nearly the same energy, can halve or double a heavy mass.", "These masses can depend strongly on the U, and with the same U two codes differed by a quarter in one of our tests. Real carriers in such a crystal may hop as small polarons, which are left out.", "The remaining notes are on the crystal's structure and ground state.", "In our tests on five chlorides and bromides, the gap in r²SCAN with a U was up to 1.5 eV too narrow. We have tested no fluoride, whose gap may be several eV too narrow.", "r²SCAN+U can choose the wrong magnetic order, or give one to a crystal that really has none."], "caution": "The crystal's structure or ground state is in some doubt; see the notes after the results.", "values": {"electron_mass_mₑ": 0.59, "electron_density_of_states_mass_mₑ": 0.59, "effective_density_of_conduction_states_at_300_K_per_cm3": 1.1e+19, "distance_to_the_next_conduction_band_of_its_spin_eV": 1.4, "hole_mass_mₑ": 1.9, "hole_density_of_states_mass_mₑ": 3.5, "effective_density_of_valence_states_at_300_K_per_cm3": 1.6e+20, "distance_to_the_next_valence_band_of_its_spin_eV": 0.39}, "structure": {"cell": {"a": 8.143}, "sites": [["Mn", "4a", 0, 0, 0], ["Sn", "4b", 0.5, 0.5, 0.5], ["F", "24e", 0.258, 0, 0]], "relaxed_in": "r²SCAN+U (U = 1.7 eV on Mn)", "starting_structure": "a calculated one from the Alexandria database"}, "ground_state": {"method": "r²SCAN+U", "program": "dft", "energy_above_hull_meV_per_atom": 11, "magnetic_order": "antiferromagnetic"}, "notes_on_the_results": {"notes": ["The magnetic cell is twice as large as the crystal's primitive cell. That folds the bands, so the next band can be the same one, brought from another wavevector.", "The remaining notes are on the crystal's structure and ground state.", "The crystal lies 11 meV per atom above another structure of this formula, one from the Materials Project in space group R-3."]}, "run_times": {"this_property": ["r²SCAN+U single point with band energies, 6 runs (16 atoms, 216 k-points, spin-polarised): from 7 s (bands at 1 k-point) to 32 s (bands at 320 k-points) on 16 vCPUs (AMD EPYC), summing to 1.9 min.", "BoltzTraP2, band interpolation and Boltzmann transport (16 atoms, 6 bands, 184 irreducible k-points): 4 s on 4 vCPUs (AMD EPYC).", "Together these used 30 vCPU-minutes."]}}